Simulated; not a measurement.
{"formula": "Ca6P2NS", "space_group": "P2_1/c", "property": "band gap", "method": {"name": "HSE06, without phonons or spin–orbit coupling", "program": "dft", "known_error": "In our tests HSE06 left no gap in two magnets that are measured to have one of about 1 eV or more."}, "notes": ["The calculation keeps the crystal's symmetry, so it could miss a gap that needs orbitals or charges to order, or atoms to pair."], "caution": "The crystal's structure or ground state is in some doubt; see the notes after the results.", "values": {"band_gap_eV": 0.0}, "structure": {"cell": {"a": 6.629, "b": 7.381, "c": 11.658, "beta": 124.38}, "sites": [["Ca", "4e", 0.1069, 0.0479, 0.2323], ["Ca", "4e", 0.232, 0.7093, 0.0645], ["Ca", "4e", 0.3595, 0.1731, 0.0613], ["P", "4e", 0.2861, 0.0909, 0.7491], ["N", "2a", 0, 0, 0], ["S", "2d", 0.5, 0, 0.5]], "relaxed_in": "r²SCAN", "starting_structure": "a calculated one from the Alexandria database"}, "ground_state": {"method": "r²SCAN", "program": "dft", "energy_above_hull_meV_per_atom": 91, "band_gap_eV": 0.0, "magnetic_order": "ferromagnetic", "kind_of_order_is_decided_in_this_method": false}, "notes_on_the_results": {"notes": ["The valence and conduction bands overlap, by at least 0.22 eV.", "It isn't counted as a half-metal in HSE06: the minority spin has a gap of 2.52 eV, but the Fermi level lies at or beyond its upper edge.", "The remaining notes are on the crystal's structure and ground state.", "DFT often gives a metal weak moments that the real one lacks, so this one's may not be real.", "The ground state's bands, in r²SCAN, touch or overlap only slightly, and that functional can close a real gap."]}, "run_times": {"this_property": ["HSE06 single point with band energies (20 atoms, 36 k-points, bands at 10 k-points, spin-polarised): 2.2 min on 32 vCPUs (Intel Xeon)."]}}